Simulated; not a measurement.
{"formula": "Cu2HgSiTe3Se", "space_group": "Cm", "property": "surface energy and band edges", "of": {"face": "(1 1 -1)", "terminations": ["Se, with Cu at 0.57 Å beneath it as cut", "Hg, with Te at 0.72 Å beneath it as cut"]}, "method": {"name": "r²SCAN+rVV10 on a slab", "program": "dft"}, "notes": ["The cut breaks 2.5 Cu–Se (2.41 Å), 2.5 Cu–Te (2.56 Å), 2.5 Hg–Se (2.77 Å) and 2.5 Hg–Te (2.80 Å) bonds per nm², for the two new faces together.", "The slab's two sides differ, so its energy and stress are their means, and any pair of numbers is in the order of the terminations.", "The slab is bare and stoichiometric. A learned potential (PET-OMat) chose its cut.", "The values leave out spin–orbit coupling.", "The remaining notes are on the crystal's structure and ground state.", "r²SCAN+rVV10 puts Cu's and Ag's filled d levels too high, so such a compound's gap is typically 0.6 to 1.1 eV too narrow, and can close.", "With spin–orbit coupling a gap in r²SCAN+rVV10 is usually too narrow, so it needn't be nearer the real one than the gap without."], "caution": "Some of these results are doubtful; see the notes after them.", "values": {"mean_surface_energy_J_per_m2": null, "ionisation_energy_eV": null, "electron_affinity_eV": null}, "structure": {"cell": {"a": 8.51, "b": 8.543, "c": 7.121, "beta": 126.05}, "sites": [["Cu", "4b", 0, 0.2365, 0], ["Hg", "2a", 0.5011, 0, 0.4891], ["Si", "2a", 0.0069, 0, 0.4757], ["Te", "2a", 0.6368, 0, 0.2091], ["Te", "4b", 0.1328, 0.2275, 0.7585], ["Se", "2a", 0.0989, 0, 0.2275]], "relaxed_in": "r²SCAN+rVV10", "starting_structure": "a calculated one from the Open Quantum Materials Database", "slab": {"atoms": 32, "thickness_A": 21.3, "surface_cell": {"a": 6.03, "b": 7.17, "gamma": 114.6}}}, "ground_state": {"method": "r²SCAN+rVV10", "program": "dft", "energy_above_hull_meV_per_atom": 23, "magnetic_order": "none"}, "notes_on_the_results": {"notes": ["As cut, the slab seems to have an electric field inside, from a polar cut or from charge that passes between its sides, and it wasn't relaxed. Another termination of this face needn't have one. Such a field tilts a slab's levels, and makes its energy depend on its thickness. So its figures are unreliable, and none is given as a value."], "on_the_method": {"known_error": "None applies, since it gives no value."}}, "run_times": {"this_property": ["The learned potential PET-OMat, first guess at the structure, which DFT may not use (8 atoms): 10 s on 4 vCPUs (AMD EPYC).", "The learned potential PET-OMat, screening and relaxations of candidate slabs, 4 runs (at most 128 atoms): from 47 s (1 face) to 5.2 min (13 faces) on 16 vCPUs, summing to 8.7 min.", "r²SCAN+rVV10 single point, 21 runs: from 26 s (32 atoms, 20 k-points, cell with vacuum) to 3.0 min (64 atoms, 12 k-points, cell with vacuum) on 16 vCPUs, summing to 25 min.", "r²SCAN+rVV10 single point, 4 runs: from 29 s (24 atoms, 9 k-points, cell with vacuum) to 4.6 min (8 atoms, 936 k-points) on 4 vCPUs, summing to 6.9 min.", "r²SCAN+rVV10 single point, 4 runs: from 23 s (8 atoms, 128 k-points) to 1.7 min (24 atoms, 16 k-points, cell with vacuum) on 4 vCPUs, summing to 3.5 min.", "r²SCAN+rVV10 single point, 2 runs: 4 s (16 atoms, 84 k-points) and 5 s (48 atoms, 12 k-points, cell with vacuum) on one H100 GPU.", "r²SCAN+rVV10 relaxation in a fixed cell, 4 runs (cell with vacuum): from 55 s (48 atoms, 8 k-points, 6 steps) to 1.9 min (64 atoms, 8 k-points, 7 steps) on 16 vCPUs (AMD EPYC), summing to 5.8 min.", "r²SCAN+rVV10 single point with band energies, 3 runs (cell with vacuum): from 2.1 min (40 atoms, 16 k-points, bands at 20 k-points) to 6.0 min (64 atoms, 12 k-points, bands at 17 k-points) on 16 vCPUs (Intel Xeon), summing to 13 min.", "r²SCAN+rVV10 single point with band energies, 2 runs (8 atoms, bands at 1 k-point): 28 s (100 k-points) and 29 s (75 k-points) on 4 vCPUs (Intel Xeon).", "HSE06 single point with band energies, 2 runs (8 atoms, 75 k-points): 35 s (bands at 5 k-points) and 41 s (bands at 2 k-points) on 16 vCPUs (AMD EPYC).", "HSE06 single point (8 atoms, 75 k-points): 67 s on 16 vCPUs (AMD EPYC).", "HSE06 single point, 3 runs (cell with vacuum): from 2.1 min (24 atoms, 9 k-points) to 12 min (48 atoms, 6 k-points) on 16 vCPUs (Intel Xeon), summing to 24 min.", "r²SCAN+rVV10 relaxation in a fixed cell, 2 runs (cell with vacuum): 6 s (24 atoms, 16 k-points, 9 steps) and 7 s (48 atoms, 8 k-points, 7 steps) on one H100 GPU.", "Together these used 22 vCPU-hours and 22 s of an H100.", "These runs were for 7 cuts of its faces together."]}}